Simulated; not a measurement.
{"formula": "GeSiSe3", "space_group": "C2/m", "property": "band gap", "method": {"name": "HSE06, without phonons or spin–orbit coupling, but for the values that name the coupling", "program": "dft", "known_error": "In our tests on 150 semiconductors to which it gave 1 to 4 eV, HSE06 missed the measured gap by 0.3 eV on average, and was up to about 1 eV too narrow in ionic ones."}, "notes": ["Coordinates of k are in the reciprocal axes of the conventional cell."], "structure": {"cell": {"a": 11.943, "b": 3.627, "c": 11.646, "beta": 91.08}, "sites": [["Ge", "4i", 0.101, 0, 0.1245], ["Si", "4i", 0.3911, 0, 0.296], ["Se", "4i", 0.1478, 0, 0.5868], ["Se", "4i", 0.312, 0, 0.1205], ["Se", "4i", 0.4155, 0, 0.7193]], "relaxed_in": "r²SCAN+rVV10", "starting_structure": "a calculated one from the Alexandria database"}, "values": {"band_gap_eV": 1.54, "gap_type": "indirect, but nearly direct", "valence_top_at": "zone-boundary point k = (1, 0, 0)", "conduction_bottom_at": "zone-boundary point k = (1, 0, −0.5)", "least_direct_gap_eV": 1.57, "least_direct_gap_at": "zone-boundary point k = (1, 0, −0.5)", "band_gap_with_spin_orbit_eV": 1.53}, "ground_state": {"method": "r²SCAN+rVV10", "program": "dft", "energy_above_hull_meV_per_atom": 63, "band_gap_eV": 1.06, "magnetic_order": "none"}, "notes_on_the_results": {"notes": ["At their nearest, the two edges' k-points lie 0.27 Å⁻¹ apart.", "The gap with spin–orbit coupling is HSE06's, less the 0.01 eV that the coupling takes from the gap in r²SCAN on this structure."]}, "run_times": {"this_property": ["HSE06 single point with band energies (10 atoms, 96 k-points, bands at 3 k-points): 51 s on 16 vCPUs (Intel Xeon).", "r²SCAN single point, 2 runs (10 atoms): 9 s (48 k-points) and 18 s (160 k-points) on 4 vCPUs (Intel Xeon 6975P-C).", "r²SCAN single point with band energies, 3 runs (10 atoms, 48 k-points): from 9 s (bands at 10 k-points) to 17 s (bands at 31 k-points) on 4 vCPUs (Intel Xeon), summing to 42 s.", "r²SCAN+SOC single point with band energies (10 atoms, 48 k-points, with a search for the band edges over many further k-points): 15 s on 16 vCPUs (AMD EPYC).", "Together these used 22 vCPU-minutes.", "Of these, the runs added for a study of the band edges with spin–orbit coupling (methods run: r²SCAN, r²SCAN+SOC) used 8.6 vCPU-minutes.", "A calculation may also rest on runs that weren't added for it."]}}